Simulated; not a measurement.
{"formula": "MgCl2·H2O", "space_group": "Pnma", "property": "spin–orbit splittings at the band edges", "method": {"name": "r²SCAN with spin–orbit coupling", "program": "dft", "known_error": "In our tests on 11 semiconductors with no atom heavier than tellurium, r²SCAN's split-off energies were typically 5% under the measured ones (in Carrier and Wei, arXiv:cond-mat/0403409), while its gaps are usually too narrow, and its spin splittings have had only one test against measurement (Sakano et al., arXiv:1205.3005)."}, "notes": ["The bands, and so the gap, were made self-consistent with spin–orbit coupling, with no atom moved.", "The crystal has an inversion, which with time reversal keeps every level twofold, so no band's spins are split.", "The remaining notes are on the crystal's structure and ground state.", "The gap in r²SCAN+rVV10 is typically 20 to 30% too narrow, by our tests."], "values": {"r²SCAN_gap_without_the_coupling_eV": 6.4, "r²SCAN_gap_with_the_coupling_eV": 6.37, "valence_top_at": "Γ", "conduction_bottom_at": "Γ", "valence_spin_splitting_meV": 0, "valence_spin_splitting_coefficient_α_eV_Å": 0, "conduction_spin_splitting_meV": 0, "conduction_spin_splitting_coefficient_α_eV_Å": 0}, "structure": {"cell": {"a": 8.827, "b": 3.61, "c": 11.238}, "sites": [["Mg", "4c", 0.1839, 0.25, 0.0216], ["O", "4c", 0.3357, 0.25, 0.1531], ["H", "4c", 0.3106, 0.25, 0.2373], ["H", "4c", 0.4452, 0.25, 0.1447], ["Cl", "4c", 0.1873, 0.25, 0.4098], ["Cl", "4c", 0.4672, 0.25, 0.627]], "relaxed_in": "r²SCAN+rVV10", "starting_structure": "a measured one from the Crystallography Open Database"}, "ground_state": {"method": "r²SCAN+rVV10", "program": "dft", "energy_above_hull_meV_per_atom": 0, "magnetic_order": "none"}, "notes_on_the_results": {"notes": ["Without the coupling, neither edge is a threefold level that lies clear of the other bands, so no split-off energy is given."]}, "run_times": {"this_property": ["r²SCAN single point (24 atoms, 32 k-points): 13 s on 4 vCPUs (AMD EPYC).", "r²SCAN single point (24 atoms, 120 k-points): 10 s on 16 vCPUs (AMD EPYC).", "r²SCAN single point with band energies (24 atoms, 32 k-points, bands at 52 k-points): 8 s on 16 vCPUs (AMD EPYC).", "r²SCAN single point with band energies (24 atoms, 32 k-points, bands at 15 k-points): 9 s on 4 vCPUs (AMD EPYC).", "r²SCAN+SOC single point with band energies (24 atoms, 32 k-points, with a search for the band edges over many further k-points): 15 s on 16 vCPUs (AMD EPYC).", "Together these used 10 vCPU-minutes."]}}